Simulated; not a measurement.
{"formula": "CdAl2Te4", "space_group": "I-4", "property": "point defect", "of": {"defect": "Al on Cd's site"}, "method": {"name": "r²SCAN+rVV10 supercell at one k-point, searched from several starting structures in PBEsol, corrected for its size, and set against HSE06's band edges", "program": "VASP 6.6.1, with our DFT code for the band edges and the permittivity, and pydefect 0.10.1 for the correction"}, "notes": ["Charges from +1 to −1 were calculated, in a supercell of 56 atoms whose images lie 12.4 Å apart. There, at one mean-value k-point, away from Γ, VASP relaxed twelve defect structures with PBEsol, and then, with r²SCAN+rVV10, the best at each charge that the defect held. A relaxation stops, often at its first step in the second functional, once it is predicted to gain under 4 meV more in the first or 8 meV in the second, and that gain is counted. One that runs out of steps may have up to 50 meV left. The size correction (after Kumagai and Oba) uses a static permittivity of 9.5 to 9.6 by axis.", "The remaining notes are on the crystal's structure and ground state.", "The gap in r²SCAN+rVV10 is typically 20 to 30% too narrow, by our tests.", "With spin–orbit coupling a gap in r²SCAN+rVV10 is usually too narrow, so it needn't be nearer the real one than the gap without."], "caution": "Some of these results are doubtful; see the notes after them.", "structure": {"cell": {"a": 6.193, "c": 11.782}, "sites": [["Cd", "2a", 0, 0, 0], ["Al", "2b", 0, 0, 0.5], ["Al", "2c", 0, 0.5, 0.25], ["Te", "8g", 0.2261, 0.2455, 0.6378]], "relaxed_in": "r²SCAN+rVV10", "starting_structure": "a calculated one from the Materials Project"}, "values": {"host_band_gap_eV": 2.57, "stable_charges": [1, -1], "transition_levels": [{"charges": "+1/-1", "above_valence_band_eV": 2.22, "below_conduction_band_eV": 0.35}], "formation_energy_with_fermi_level_at_valence_band_top_eV": {"+1": -1.21, "0": 1.16, "-1": 3.24}, "formation_energy_with_fermi_level_in_mid_gap_eV": 0.08, "growth_for_these_energies": {"favours_the_defect": "most", "chemical_potentials_from_elements_at_0_K_eV": {"Al": 0.0, "Cd": -0.35}, "in_equilibrium_with": ["elemental Al", "solid Al₇Te₁₀ from the Materials Project"]}, "opposite_growth": {"chemical_potentials_from_elements_at_0_K_eV": {"Al": -1.42, "Cd": -1.03}, "in_equilibrium_with": ["elemental Te", "solid CdTe from the Materials Project"], "adds_to_formation_energy_eV": 0.74}, "capture_of_a_carrier": {"charge_before": -1, "captures": "hole", "zero_phonon_line_eV": 2.08, "relaxation_energy_eV": 0.68, "mean_phonon_energy_meV": null, "huang_rhys_factor": null, "classical_barrier_to_nonradiative_capture_eV": null, "emission_peak_if_radiative_eV": 1.4, "emission_width_at_300_K_eV": 0.45}}, "ground_state": {"method": "r²SCAN+rVV10", "program": "our DFT code", "energy_above_hull_meV_per_atom": 0, "magnetic_order": "none"}, "notes_on_the_results": {"notes": ["Aligned by the mean electrostatic potential, HSE06's valence-band top lies 0.25 eV below r²SCAN+rVV10's, and its conduction-band bottom 0.12 eV above r²SCAN+rVV10's, whose gap is 2.20 eV with the supercell's settings. These values leave out spin–orbit coupling, which narrows the ground state's gap by 0.26 eV. Unless it is said below, a deep level stays put while those edges move, so its depth changes by that edge's shift.", "The level (+1/−1) takes more than one electron at once (negative U), and there the charge 0 lies 0.14 eV higher.", "At a charge of +1, it has 4 Te at 2.68 Å, where Cd had 4 Te at 2.83 Å. At a charge of −1, it has 4 Te at 2.79 to 3.34 Å and 2 Al at 2.94 to 3.00 Å, where Cd had 4 Te at 2.83 Å (of which 1 Te is now 4.41 Å away), and lies 1.9 Å off the site.", "At a charge of −1 the defect can capture a hole from the valence-band top, which frees 2.08 eV. The atoms then rearrange, by 9.7 amu^½ Å in mass-weighted distance, and give 0.68 eV to phonons, so the emission peaks at 1.40 eV. Of that relaxation, 0.05 eV is the correction for the cell's size, mostly for the ions' polarisation beyond it. The motion and its forces are only those within the cell. An atom moves by 1.5 Å or more, so that distance is too long if a like site lies nearer. By the forces that set off that motion, the phonons' mean energy is 16 meV, and so the Huang–Rhys factor is 42. That makes the band 0.25 eV wide at half its height in the cold, and 0.45 eV at 300 K. The two states' parabolas cross 0.73 eV up, which is the classical barrier to capture without light. Any error in HSE06's gap passes into these energies. This capture is at the level (0/−1), 2.08 eV above the valence-band top and 0.49 eV below the conduction-band bottom. That isn't among the levels above, since the state at a charge of 0 misses being stable by 0.14 eV where it comes nearest. In that state, with one unpaired electron and 33% of the atoms' spin on one Al, it has 4 Te at 2.74 Å, where Cd had 4 Te at 2.83 Å. One pair of parabolas doesn't describe so long a move, so the phonons' energy, the Huang–Rhys factor and the barrier can't be trusted. In our tests in GaN, this method's emission peaks were 0.15 to 0.9 eV too low.", "With the Fermi level less than 1.21 eV above the valence-band top its energy is below zero, so it would form until it had pushed the Fermi level back.", "Only the nearest neighbours are listed, so longer bonds may be left out. HSE06 often makes so wide a gap too narrow, by a few tenths of an eV or, in the widest, by over 2 eV, so levels may lie further from one edge or both than is given, and one just inside the true gap may be missed. The edges' error also passes into the formation energies of charged states, and of those with a shallow or localised carrier."], "on_the_method": {"known_error": "This sort of defect wasn't checked systematically, but donors' levels deeper than 0.1 eV were 0.4 eV from measured ones on average, and anion vacancies' 0.6 eV; formation energies were 0.5 eV off for Schottky and Frenkel pairs, nearly all in halides, and a like calculation of neutral oxygen vacancies was 0.8 eV off."}}, "run_times": {"this_property": ["Our DFT code, r²SCAN single point, 2 runs (7 atoms): 9 s (4×4×4 k-mesh) and 17 s (200 k-points) on 4 vCPUs (AMD EPYC).", "Our DFT code, r²SCAN single point with band energies, 2 runs (7 atoms, 4×4×4 k-mesh): 11 s (bands at 26 k-points) and 18 s (bands at 62 k-points) on 4 vCPUs (AMD EPYC).", "Our DFT code, HSE06 single point with band energies (7 atoms, 4×4×4 k-mesh, bands at 2 k-points): 56 s on 16 vCPUs (AMD EPYC).", "Our DFT code, r²SCAN single point with band energies (7 atoms, 75 k-points, bands at 4 k-points): 9 s on 4 vCPUs (Intel Xeon 6975P-C).", "Our DFT code, r²SCAN DFPT Γ-point phonons, permittivity and Born charges with their ground state (7 atoms, 75 k-points, 7×7×7 k-mesh for the density and further k-points of its own for the field's response): 2.2 min on 4 vCPUs (AMD EPYC 9R45).", "pydefect, finite-size charge corrections, 13 runs: 2 to 4 s each on 4 vCPUs, summing to 33 s.", "Its runs, timed or not, include those on the perfect crystal, and any on an element, but not those behind its hull of competing phases."]}}